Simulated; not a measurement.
{"property": "core-level binding energies and their shifts (XPS)", "surface": "Ru(0001), with a full layer of H in fcc hollows", "species": "CF (carbon monofluoride), after a reaction on the surface. It has become CHF (with H from the slab, bonded to the surface's Ru). Within the slab 3 Ru–H bonds opened.", "structure_from": "r²SCAN+rVV10 in our DFT code relaxed it, after a search with a learned potential. That search was for the whole adsorbate and met this product on the way, so other products may lie lower, and the barrier to it wasn't calculated. In that functional it lies at -4.22 eV from the clean slab and the free adsorbate.", "series": ["Core levels of the products of the adsorption of CFx on Ru(0001), with a full layer of H in fcc hollows, changing the number of F", "Core levels of the products of the adsorption of CF on Ru(0001), changing how the surface is ended"], "slab": "The slab was cut from the bulk crystal, with 4 atomic layers. The lowest 2 are held at the bulk's places. Here its cell has 64 Ru, 16 H, C and F in all, on 1.01 nm², which makes 0.99 of the added species per nm².", "definition": "A binding energy is the energy that takes one electron out of that atom's core shell, with the other electrons relaxed and the nuclei held, as in the main line of an X-ray photoelectron spectrum (XPS). It counts from the Fermi level. For a shift from a gas, the clean face's work function is added. A shift is this line less the other, so that a positive one is a higher binding energy. Its initial-state part is the change in the depth of the shell's Kohn–Sham level without a hole, and its final-state part is the rest, which is negative where the hole is better screened. Satellites, multiplets and vibrations are left out.", "method": "Plane-wave PAW DFT in VASP 6.6.1, in r²SCAN, RPBE and PBEsol, all on that one structure, with a cutoff of 450 eV, real-space projectors, Gaussian smearing of 0.15 eV, a shifted 3×3 mesh, and the Coulomb kernel cut off across the vacuum. The PAW files are Ru, H, C and F. Each energy is the difference of two self-consistent total energies, with and without the hole (ΔSCF). The hole is spherical and has no spin, and the rest of the core is frozen. The runs have no spin. The electron goes to the Fermi level. Our own classical correction, for a charge and its mirror image with the calculated dipole, takes out the repulsion of the hole's periodic images. Charges are Bader's, from critic2, and count the hole's own. They're only a rough guide to a shift, since a hole makes its atom's basin swell, and the border between two atoms of one element moves easily. So a species' gain of Bader electrons overstates what the hole draws from the slab, most of all where its atom is bonded to the surface. A bond here is a distance within about 0.4 Å of the sum of two covalent radii.", "scale": "The calculation gives only differences, so each functional is made to match one measured line of each element, which no shift depends on: C 1s at 290.84 eV in CH4 gas (as given by Wang and Chong, 2025); F 1s at 694.31 eV in HF gas (as given by Beach, 1985); Ru 3d5/2 at 280 eV from the Fermi level in ruthenium (as given by the X-Ray Data Booklet).", "known_errors": "Our lab check was on faces of metals, clean and with atoms or small molecules. r²SCAN missed 19 measured shifts of the substrate's own top atoms by 0.07 eV on average, or 20% of their mean size (RPBE by 0.06 eV and PBEsol by 0.06 eV), and by 0.1 at most, and had the right sign in 15 of the 15 of 0.2 eV or more. It missed 34 binding energies by 0.20 eV on average, or 0.05% (RPBE by 0.26 eV and PBEsol by 0.27 eV), and by 0.7 at most. In a change of those from one species or surface to another it missed by 0.29 eV, or 23% of the changes' mean size. That met our own marks. It had no case like this one, with such a species on this sort of substrate, so these values' errors may be larger. On the molecules by which we chose the PAW files, r²SCAN's shifts differed on average from those of all-electron PySCF, whose whole core relaxes, by 0.05 eV for C (1%; 10 molecules; 0.03 eV in the final-state part alone), 0.03 eV for F (3%; 8 molecules; 0.01 eV in the final-state part alone) and 0.34 eV for Ru (5%; 3 molecules; 0.07 eV in the final-state part alone). In tests on Al, Cu or Ru, a line moved by 0.02 eV on average and 0.07 at most with the holes twice as far apart, at the same coverage (6 holes, in PBEsol); by 0.01 eV on average and 0.02 at most with a finer k-mesh (6 holes, in PBEsol); by 0.04 eV on average and 0.14 at most with a cutoff of 600 eV and exact projectors (6 holes, in r²SCAN). At the top of a tall species the holes' distance moved one by 0.11 eV. No thicker slab of a metal was tested. No shift of a surface species from a free molecule was checked against measurements, and such a one also has the error of the face's vacuum level. The lines are for this coverage, and include the field of the species in the other cells. In three PBEsol tests outside metals, a quarter of the coverage moved a line by 0.14 to 0.37 eV, or 14 to 27% of the species' change to the vacuum level. A line also depends on its structure: bonds 0.02 Å shorter moved one molecule's Hf 4f by 0.22 eV.", "substrate": {"about": "Its own lines are of a hole in a supercell of 96 atoms of the bulk crystal, at the slab's calculated lattice. The scales' crystals have lattices of their own, so even a pure metal's line can differ a little from the one that sets its scale.", "binding_energy_eV": {"Ru 3d5/2": {"r²SCAN": 279.99, "RPBE": 280.0, "PBEsol": 279.99}}, "clean_face's_work_function_eV": {"r²SCAN": 5.0, "RPBE": 4.84, "PBEsol": 5.03}, "work_function_with_the_species_in_r²SCAN_eV": 5.02}, "lines": [{"line": "C 1s", "atom": "C1", "which_is": "C in CHF, bonded to H and F, and to 2 Ru of the surface", "atoms_like_it_with_itself": 1, "bond_lengths_ang": {"H": [1.09], "F": [1.4], "surface Ru": [2.06, 2.06]}, "height_over_the_clean_face's_outermost_heavy_atom_ang": 1.7, "binding_energy_eV": {"r²SCAN": 284.7, "RPBE": 284.77, "PBEsol": 284.93}, "shifts": [{"from": "free CH4's C bonded to 4 H", "eV": {"r²SCAN": -1.14, "RPBE": -1.24, "PBEsol": -0.88}, "initial-state_part_in_r²SCAN_eV": 3.59, "final-state_part_in_r²SCAN_eV": -4.73}], "in_r²SCAN": {"bader_charge_without_and_with_the_hole_e": [0.22, -0.42], "species'_gain_of_bader_electrons_with_the_hole": 1.03, "correction_for_the_hole's_images_already_included_eV": 0.0}}, {"line": "F 1s", "atom": "F2", "which_is": "F in CHF, bonded to C", "atoms_like_it_with_itself": 1, "bond_lengths_ang": {"C": [1.4]}, "height_over_the_clean_face's_outermost_heavy_atom_ang": 2.4, "binding_energy_eV": {"r²SCAN": 684.97, "RPBE": 684.98, "PBEsol": 685.07}, "shifts": [{"from": "free HF's F bonded to H", "eV": {"r²SCAN": -4.33, "RPBE": -4.49, "PBEsol": -4.21}, "initial-state_part_in_r²SCAN_eV": 0.76, "final-state_part_in_r²SCAN_eV": -5.09}], "in_r²SCAN": {"bader_charge_without_and_with_the_hole_e": [-0.67, 0.0], "species'_gain_of_bader_electrons_with_the_hole": 0.65, "correction_for_the_hole's_images_already_included_eV": -0.03}}, {"line": "Ru 3d5/2", "atom": "Ru3", "which_is": "surface Ru bonded to 2 H and 9 Ru, and to C of the species", "atoms_like_it_with_itself": 2, "bond_lengths_ang": {"H": [1.83, 1.84], "Ru": "2.59 to 2.76", "species C": [2.06]}, "height_over_the_clean_face's_outermost_heavy_atom_ang": 0.1, "binding_energy_eV": {"r²SCAN": 279.87, "RPBE": 279.88, "PBEsol": 279.85}, "shifts": [{"from": "the substrate's own line", "eV": {"r²SCAN": -0.12, "RPBE": -0.11, "PBEsol": -0.14}, "initial-state_part_in_r²SCAN_eV": -0.15, "final-state_part_in_r²SCAN_eV": 0.03}], "in_r²SCAN": {"bader_charge_without_and_with_the_hole_e": [0.23, -0.11], "correction_for_the_hole's_images_already_included_eV": 0.0}}, {"line": "Ru 3d5/2", "atom": "Ru4", "which_is": "surface Ru bonded to 2 H and 9 Ru", "atoms_like_it_with_itself": 1, "bond_lengths_ang": {"H": [1.95, 1.95], "Ru": "2.56 to 2.70"}, "height_over_the_clean_face's_outermost_heavy_atom_ang": 0.0, "binding_energy_eV": {"r²SCAN": 279.81, "RPBE": 279.82, "PBEsol": 279.82}, "shifts": [{"from": "the substrate's own line", "eV": {"r²SCAN": -0.19, "RPBE": -0.18, "PBEsol": -0.18}, "initial-state_part_in_r²SCAN_eV": -0.09, "final-state_part_in_r²SCAN_eV": -0.1}], "in_r²SCAN": {"bader_charge_without_and_with_the_hole_e": [0.23, -0.09], "correction_for_the_hole's_images_already_included_eV": 0.0}}], "agreement_of_the_functionals": {"shifts_whose_sign_they_agree_on": 4, "shifts_whose_sign_they_disagree_on": 0, "their_mean_span": "0.17 eV, or 12% of the shifts' mean size"}, "clean_face's_top_atoms'_binding_energies_in_r²SCAN_eV": ["Ru bonded to 3 H and 9 Ru, 0.0 Å deep: 279.77", "Ru bonded to 12 Ru, 2.1 Å deep: 280.10"], "structure": {"about": "In Å, with z along the outward normal. The atoms with lines are numbered, and the rest of the species and the slab's nearest atoms follow.", "cell_ang": [[10.788, 0.0, 0.0], [-5.394, 9.343, 0.0], [0.0, 0.0, 19.0]], "atoms": ["C1 0.00 0.00 0.00", "F2 1.06 0.61 0.68", "Ru3 -0.88 0.99 -1.58", "Ru4 1.78 1.03 -1.72", "H -0.65 -0.37 0.79", "H -0.92 2.54 -0.62", "H -2.31 0.27 -0.68", "H 1.78 2.67 -0.67", "H 3.20 0.21 -0.67", "Ru 0.41 -1.26 -1.58", "H -0.93 -2.13 -0.68", "Ru 3.11 1.80 -3.77", "Ru 0.40 1.79 -3.79", "Ru 1.75 -0.55 -3.79", "Ru -0.93 -0.54 -3.78", "Ru 4.47 1.02 -1.68", "Ru 3.12 3.37 -1.68", "Ru 0.42 3.36 -1.68", "Ru 3.11 -1.32 -1.69", "Ru -2.32 -1.34 -1.70", "Ru -2.28 3.35 -1.68", "Ru -2.29 1.80 -3.81", "Ru -3.64 1.02 -1.69", "H 1.74 -2.06 -0.62", "H 4.46 2.57 -0.64", "H -3.63 2.57 -0.65"]}, "run_times": ["the ground state of a slab in VASP, in PBEsol and then RPBE and then r²SCAN (82 atoms): 1,345 s on 16 vCPUs (AMD EPYC).", "a core hole of a slab in VASP, in PBEsol and then RPBE and then r²SCAN, 4 runs (82 atoms): 981 to 1,611 s each on 16 vCPUs (AMD EPYC)."]}